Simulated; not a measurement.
{"film": "amorphous In–Ga–Sn oxide (In:Ga:Sn = 4:1:1)", "defect": "an oxygen vacancy", "series": "Oxygen vacancies in amorphous In–Ga–Sn oxide (In:Ga:Sn = 4:1:1), from site to site", "method": "Plane-wave PAW DFT in our DFT code, at the one k-point (¼, ¼, ¼) and at the film's own fixed lattice. r²SCAN found the structures, with the middle of a smooth cutoff at 330 eV in the searches and then at 540 eV. HSE06, DD-PBE0 and HISS are single points at those structures, at 510 eV. DD-PBE0 has 1/ε∞ = 0.254 of exact exchange, by the film's calculated ε∞, and HISS is a double range-separated hybrid. An even number of electrons was relaxed without spin, and then tested for a lower magnetic state in r²SCAN, but in the hybrids only at saddles with a narrow gap. \"HSE06, relaxed\" is no single point, but has each structure converged again in HSE06. At each charge DFT relaxed starting structures about the site, and for a full shell that stayed there a learned potential proposed more. The lowest form at the site was taken, which needn't be the lowest in the cell. Where hops were searched, it then settled, step by step, into any lower minimum that it reaches with its electrons kept, either over less than 0.2 eV or, if that minimum is no hop away, by a way no higher than its lowest hop. Values are for the settled form unless they say otherwise. A vacancy lies at that O site of the perfect film which is left over when all O are matched to those by the least movement, so it can move while trapped electrons stay on some of the same metals. An ionised one often settles at another site, and its main level then includes that move. Annealing, which wasn't done, would let an ionised one find lower sites and the glass close up further about it, and so raise its levels. Where no other start held two electrons, some moved metals or an O by 1 to 3 Å to make room for them, and how fast such a form arises is unknown. A formation energy has the Fermi level at the conduction edge, counts O from ½O₂ and H from ½H₂ at rest, and has Kumagai and Oba's correction for a charge's images. A level (q/q′) is the Fermi level at which those charges tie. Levels are counted from the same method's conduction edge in the perfect cell, with its atoms at rest, so a negative one is in the gap and a positive one in the band. That edge is at Γ, from a 2×2×2 mesh. Electrons that spread over more than a quarter of the atoms are the band's, and give no value. Atoms' shares and charges, lengths and harmonic wavenumbers are r²SCAN's. A free energy adds the ideal gas and three modes for each atom that comes or goes, and no other change in the film's vibrations or edges. To see whether the glass itself had relaxed, each full shell's form was undone, with any missing O put back in the best of up to 25 holes. A form one hop away wasn't, and may include such a gain. It's the end of one of the lowest few hops, and others may end lower. A metal counts as bonded to O and to H within 2.65 and 2.45 Å for In, 2.35 and 2.2 Å for Ga and 2.6 and 2.35 Å for Sn. A bond to O is broken or made if it passes that by 0.15 Å on both sides. Coordinates are in Å from the O, the vacant site, the H or the middle of two H.", "film's_making": "The film is modelled by 6 cubic and periodic cells of 155 atoms, with no surface and no hydrogen of their own. They're fully oxidised (In at +3, Ga at +3, Sn at +4), so no cation dopes them, and they have no carriers. A learned potential cooled each from a melt, at 30 K/ps from 1,900 to 700 K, at no pressure. Its cations began mixed at random, and cells so small can't show whether they would separate. r²SCAN relaxed the cells to zero pressure, though a cube keeps a shear stress, mostly of 1 to 2 GPa, and aged them: it put a vacancy (neutral, and +2) or a proton at each O, or a hydride beside each metal atom, relaxed, undid that and relaxed again, and kept forms that were over 0.04 eV lower with no O–O or metal–metal bond. A wider search can still find lower ones. A sputtered or ALD film isn't made so, and its structure may differ.", "known_errors": "A random sample of defects was repeated, across some tens of amorphous oxides of In or Sn with various other cations. At the same structures, 34 r²SCAN levels differed in VASP by 0.03 eV, and 70 formation energies by 0.05 (root mean squares; 2 and 4% of the gap). From each method's conduction edge, 136 levels lay on average 0.53 eV higher in r²SCAN than in the RPA with G₀W₀'s edge, and 0.38 higher in HSE06 (20 and 14% of G₀W₀'s gap). DD-PBE0's and HISS's differed from the RPA's by 2 and 4% of it (root mean squares), though their gaps are 19 and 23% wider. None of those was a one-electron level, or that of a hydroxyl's own search. The following tests are of the same methods in amorphous In–Ga–Zn oxides, and not in this film. At 34 sites r²SCAN's search was repeated with twice the effort and another seed. Of their 60 forms, 49 kept their energy within 0.05 eV. Seven came out lower, by up to 0.4 eV (about 30% of r²SCAN's gap), and four higher, by up to 0.75. Forms in five compositions were relaxed again in cells eight times as large, in r²SCAN at the lower cutoff and with no new search. Some bare vacancies then gave their electrons to the band, and fell by 0.4 to 1.5 eV (30% of r²SCAN's gap or more), so the small cell can hold forms that a film wouldn't. They were all three neutral ones whose filled level lay within 0.3 eV of the conduction edge, three of 13 from there to 0.7, and seven of nine at +1 within 0.6, but none of 13 deeper forms. With electrons kept at the defect, 39 levels moved by 0.05 eV (root mean square; 4% of that gap), and 81 formation energies by 0.06, but 20 others, in which more than five atoms move over 0.5 Å, by 0.18 (15%). Where the ionised vacancy barely stays at its site, how far it settles depends on the search. ", "lab_check": "Nothing that this method gives for defects in this film has been checked against measurements. Against six measured amorphous oxides with Sn or Mg, HSE06's gaps were on average 31% too narrow, and HISS's and DD-PBE0's 12 and 15% off (root mean squares). What follows is of the same method in oxides of In, Ga and Zn alone. We found no measured thermodynamic level or formation energy of this defect in an amorphous film, so those and their trends with composition are unchecked. In crystalline ZnO, each method makes the vacancy deep, with no stable +1 charge, as is observed. Its filled level's depth there was 32% (1.0 eV) less than its absorption peak's energy in HSE06, which misses our bar of 0.8 eV, and 9 to 11% less in DD-PBE0 and HISS. With no bar set, 53 neutral vacancies' filled levels in amorphous InGaZnO₄ were compared with the mean optical depths of states in two sorts of transistor, which were put down to vacancies only by comparison with DFT. On average HSE06's were 17 and 31% too shallow, DD-PBE0's 36 and 13% too deep, and HISS's within 15%. HSE06's gap of amorphous InGaZnO₄ is 21% under measured ones, and DD-PBE0's and HISS's are 8 to 9% over.", "cell": {"atoms": "In40 Ga10 Sn10 O95", "side_Å": 12.74, "film's_density_g/cm³": 6.61}, "site": "cell 2, site 61 (GaSn2), an O that was chosen at random, apart from its cell's others", "that_O_in_the_perfect_film": {"its_metals_(and_how_many_O_each_has)": "Ga at 1.91 Å (5 O), Sn at 2.02 Å (6 O), Sn at 2.06 Å (6 O)", "Bader_charge_e": -1.32, "electron's_potential_energy_over_the_mean_at_O_eV": -0.33, "atoms_within_3.5_Å_xyz": "O 0.00 0.00 0.00; Ga -0.35 -1.28 1.37; Sn -1.40 1.40 0.38; Sn 2.05 0.00 -0.16; O 1.65 -1.66 1.10; O -2.07 -0.25 1.64; O -0.01 2.17 1.83; O 1.89 2.05 -0.73; O -2.63 0.63 -1.03; O 1.91 -0.28 -2.16; O -0.64 -2.85 0.47; O -0.76 2.85 -0.88; O 2.53 0.92 1.65; O -0.56 0.62 -3.10; O 0.04 -0.75 3.13; O -0.63 -2.12 -2.45; Sn 0.38 2.32 -2.41; In -2.25 -0.79 -2.47"}, "cell's_gap_eV": {"r²SCAN": 1.25, "HSE06": 2.23, "DD-PBE0": 2.96, "HISS": 3.17, "HSE06, relaxed": 2.31}, "calculated_static_permittivity_in_the_correction": 15.8, "charges": [{"charge": "+2", "starting_structures": "30, of which 2 went to another place or bonding", "has_settled_at_another_O_site": {"its_metals_(and_how_many_O_each_has)": "In at 2.06 Å (6 O), In at 2.07 Å (5 O), In at 2.15 Å (5 O)", "Bader_charge_e": -1.29, "electron's_potential_energy_over_the_mean_at_O_eV": 0.63}, "from_the_chosen_site_Å": 5.27, "film's_change": {"furthest_move": "O by 3.17 Å", "move_over_0.5_Å": "6 O, 1 In and 1 Ga", "bonds_broken": "5 In–O and 1 Ga–O", "bonds_made": "4 In–O, 2 Ga–O and 2 Sn–O"}, "atoms_within_3.5_Å_xyz": "O 1.30 -0.85 -0.49; In 1.21 -0.72 1.60; In 1.35 0.91 -1.43; O -0.48 -1.93 1.72; O -0.53 2.60 0.51; O -1.99 0.68 -1.72; O -2.41 0.57 1.41; Ga -1.44 2.39 -1.12; In -1.01 1.71 2.40; O 0.73 0.74 2.97; O 0.15 2.38 -2.09; In -0.97 -3.04 -0.03; O -0.60 -2.36 -2.11; In -3.26 -0.19 -0.28; O 1.04 -0.44 -3.18; O 3.07 0.46 1.39; In -1.16 -0.61 -3.22", "formation_energy_eV": {"r²SCAN": 1.1, "HSE06": 1.13, "DD-PBE0": 1.79, "HISS": 2.0, "HSE06, relaxed": 1.29}, "of_which_the_images'_correction_in_r²SCAN_eV": 0.35, "formation_energy_at_the_chosen_site,_before_it_settles_eV": {"r²SCAN": 2.91, "HSE06": 3.15, "DD-PBE0": 3.82, "HISS": 4.43, "HSE06, relaxed": 3.25}}, {"charge": "+1", "starting_structures": "5, of which 5 gave electrons to the conduction band", "no_form": "r²SCAN found none here, and the hybrids weren't tried."}, {"charge": "0", "starting_structures": "33, of which 8 gave electrons to the conduction band", "trapped_electrons": {"of_the_highest_filled_level": "Sn with 4 O has 22% (and gains 0.92 e), Ga with 4 O has 10% (and gains 0.23 e)", "closest_of_those_metals": "Sn–Ga at 2.77 Å, against 3.04 in the perfect film"}, "film's_change": {"furthest_move": "O by 0.88 Å", "move_over_0.5_Å": "7 O, 1 In and 1 Ga", "bonds_broken": "3 In–O, 1 Ga–O and 1 Sn–O", "bonds_made": "3 In–O and 2 Ga–O"}, "atoms_within_3.5_Å_xyz": "Sn -1.25 1.29 0.32; Ga -0.49 -1.14 1.41; O 1.43 -1.44 0.93; Sn 2.30 0.18 0.09; O -0.21 0.33 -2.36; O 1.71 1.99 -0.58; O -0.74 -2.71 0.46; O -2.71 0.48 -0.95; O 2.35 -0.37 -1.84; O 0.21 2.47 1.78; O -2.25 -0.58 1.97; Ga 0.89 -1.19 -2.77; O -0.87 2.90 -0.95; O 0.04 -0.69 3.17; Sn 0.37 2.28 -2.36; O -0.61 -2.28 -2.37; O 2.57 0.83 1.97; In -2.10 -0.80 -2.56", "trapped_electrons'_Kohn–Sham_level_eV": {"r²SCAN": -0.38, "HSE06": -0.92, "DD-PBE0": -1.61, "HISS": -1.47, "HSE06, relaxed": -1.15}, "formation_energy_eV": {"r²SCAN": 4.0, "HSE06": 3.79, "DD-PBE0": 3.82, "HISS": 4.32, "HSE06, relaxed": 3.77}}], "level_(+2/0)_from_the_conduction_edge_eV": {"r²SCAN": 1.45, "HSE06": 1.33, "DD-PBE0": 1.01, "HISS": 1.16, "HSE06, relaxed": 1.24}, "stable_charge_at_the_conduction_edge,_before_any_hop": {"r²SCAN": "+2", "HSE06": "+2", "DD-PBE0": "+2", "HISS": "+2", "HSE06, relaxed": "+2"}, "those_methods_agree_on_it": true, "levels_with_every_charge_at_the_chosen_site_eV": {"(+2/0)": {"r²SCAN": 0.54, "HSE06": 0.32, "DD-PBE0": 0.0, "HISS": -0.06, "HSE06, relaxed": 0.26}}, "notes": ["At charge 0, r²SCAN's search found a way under 0.2 eV high on which it gives electrons to the conduction band."], "note_on_the_runs": "A run of rough relaxations has up to four, with the time of all and the steps of the longest.", "run_times": ["rough r²SCAN relaxations of a search, in our DFT code, 51 runs (154 to 155 atoms): 55 to 2,426 s each on 4 vCPUs (AMD EPYC, Intel Xeon).", "relaxations with a learned potential, and not DFT, 2 runs (154 atoms): 5 to 6 s each on one shared H100.", "r²SCAN relaxation and single point, in our DFT code, 4 runs (154 to 155 atoms): 263 to 364 s each on 8 vCPUs (AMD EPYC, Intel Xeon).", "single points in HSE06, DD-PBE0, HISS, with the search for lower states, in our DFT code, 4 runs (154 to 155 atoms): 49 to 58 s each on one H100.", "HSE06 relaxation and single point, in our DFT code, 4 runs (154 to 155 atoms): 22 to 29 s each on one H100.", "the molecule O₂ in each method, in our DFT code (2 atoms): 59 s on one H200.", "r²SCAN force constants by finite differences, in our DFT code (155 atoms): 222 s on 8 vCPUs (AMD EPYC).", "single points in r²SCAN, HSE06, DD-PBE0, HISS, with the search for lower states, in our DFT code (155 atoms): 131 s on one H100.", "single points in HSE06, with the search for lower states, in our DFT code (155 atoms): 38 s on one H100."]}